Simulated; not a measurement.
{"formula": "ScRuIr2B", "space_group": "P4/mmm", "property": "relaxed structure and formation energy", "method": {"name": "r²SCAN", "program": "our DFT code", "known_error": "On alloys and other crystals with few anions or none in our tests, it missed measured formation enthalpies by 0.05 eV per atom and volumes by 1.5% on average. Its competing phases and elements may have used any of our builds. Put on one zero, their energies agreed within 0.13 meV per atom in nine of ten, but about one magnetic run in fifty ended in another state."}, "notes": ["A learned potential took the relaxation's first steps, and DFT finished it. No distortion of lower symmetry was looked for, except any that an order of spins or orbitals brings, so the crystal may be unstable against one.", "The values with spin–orbit coupling rest on a further run, with no atom moved. All the others leave it out. In our tests on six compounds, our DFT code and VASP differed by 0.01 eV per atom on average in the coupling's effect on the formation energy.", "The hull is built from a list of measured and predicted phases of these elements, in the same method. Most of those were relaxed by a learned potential and then loosely by DFT, which in a few left the potential's cell as it was.", "In our tests the cohesive energies of 22 transition metals missed by 0.4 eV per atom on average, and a compound carries its elements' errors in proportion.", "The states at the Fermi level are averaged over about 0.1 eV.", "The formation energy is relative to hcp Sc (ferromagnetic in r²SCAN, unlike the real metal; the moments lower that metal by about 40 meV per Sc atom), hcp Ru, fcc Ir and α-rhombohedral B.", "Our list of phases has no other structure of this formula, so none was compared."], "values": {"formation_energy_eV_per_atom": -0.658, "energy_above_hull_meV_per_atom": 87, "cohesive_energy_eV_per_atom": 6.81, "band_gap_eV": 0.0, "states_at_fermi_level_per_eV_per_atom": 0.27, "unenhanced_sommerfeld_coefficient_mJ_per_K2_per_mol_of_atoms": 0.65, "density_g_per_cm3": 13.01, "volume_Å3_per_atom": 13.81, "magnetic_order": "none", "formation_energy_with_spin_orbit_eV_per_atom": -0.64, "band_gap_with_spin_orbit_eV": 0.0, "states_at_fermi_level_with_spin_orbit_per_eV_per_atom": 0.28, "dimensions_of_bonding": 3, "is_polar": false, "nearest_neighbours_Å": {"Ir–B": 2.04, "Ru–B": 2.07, "Sc–Ru": 2.89}, "neighbours": {"Sc": "4 Ru at 2.89 Å and 8 Ir at 2.91 Å [cuboctahedron]", "Ru": "2 B at 2.07 Å (180° apart), 4 Sc at 2.89 Å and 8 Ir at 2.91 Å", "Ir": "2 B at 2.04 Å (180° apart), 4 Ir at 2.89 Å, 4 Sc at 2.91 Å and 4 Ru at 2.91 Å", "B": "4 Ir at 2.04 Å and 2 Ru at 2.07 Å [BIr₄Ru₂ octahedron]"}, "lowest_mixture_of_other_formulas": [{"formula": "Sc2Ir6B", "space_group": "Fm-3m", "share_of_atoms": 0.6, "formation_energy_eV_per_atom": -0.825, "structure_is_from": "OQMD"}, {"formula": "Sc2Ru5B4", "space_group": "Pbam", "share_of_atoms": 0.367, "formation_energy_eV_per_atom": -0.683, "structure_is_from": "the Materials Project"}, {"formula": "Ru", "share_of_atoms": 0.033}], "energy_above_that_mixture_meV_per_atom": 87}, "structure": {"cell": {"a": 4.087, "c": 4.135}, "sites": [["Sc", "1a", 0, 0, 0], ["Ru", "1c", 0.5, 0.5, 0], ["Ir", "2e", 0, 0.5, 0.5], ["B", "1d", 0.5, 0.5, 0.5]], "relaxed_in": "r²SCAN", "before_relaxation": {"source": "a calculated one from the Alexandria database", "space_group": "P4/mmm", "cell": {"a": 4.121, "c": 4.165}, "sites": [["Sc", "1a", 0, 0, 0], ["Ru", "1c", 0.5, 0.5, 0], ["Ir", "2e", 0, 0.5, 0.5], ["B", "1d", 0.5, 0.5, 0.5]]}}, "notes_on_the_results": {"notes": ["No lower state came from starting with parallel or opposed spins.", "Its electrons could fill whole bands, but these overlap the next by at least 1.65 eV."]}, "run_times": {"relaxation_and_ground_state": ["The learned potential PET-MAD, first guess at the structure, which DFT may not use (5 atoms): 14 s on 4 vCPUs (AMD EPYC).", "Our DFT code, r²SCAN single point, 10 runs: from 7 s (5 atoms, 432 k-points, light settings) to 29 s (10 atoms, 216 k-points, spin-polarised, light settings) on 4 vCPUs (Intel Xeon), summing to 2.5 min.", "Our DFT code, r²SCAN relaxation (5 atoms, 588 k-points, 5 steps): 11 s on 4 vCPUs (Intel Xeon).", "Our DFT code, r²SCAN single point with band energies (5 atoms, 600 k-points, bands at 283 k-points): 14 s on 4 vCPUs (Intel Xeon).", "Our DFT code, r²SCAN single point with density of states (5 atoms, 250 k-points, 2,000-point k-mesh for the density of states): 13 s on 4 vCPUs (Intel Xeon).", "Our DFT code, r²SCAN+SOC single point with density of states (5 atoms, 250 k-points, 2,000-point k-mesh for the density of states): 8 s on 16 vCPUs (AMD EPYC).", "Together these used 16 vCPU-minutes."]}}